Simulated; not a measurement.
{"formula": "YAg2Sn3Se6", "space_group": "C2/m", "property": "orbital make-up of the electronic states", "method": {"name": "r²SCAN+rVV10, with Löwdin's projections of the states", "program": "our DFT code", "known_error": "In our tests on 61 crystals, our DFT code and VASP agreed within 0.05 eV on a centre and 1 point on a share nine times in ten, but another choice of orbitals often changes a share by 10 to 60% of itself, and typically moves a centre by 0.1 eV, or by 0.3 for an early metal's d and 0.7 for a metal's p."}, "notes": ["Our DFT code projects the states on free atoms' orbitals, made orthogonal by Löwdin's method, and our own script averages over energy, so counts and shares are approximate.", "A shell's centre is the mean energy of the middle 80% of its filled states, over all its element's atoms, and its marks are the means around their 10% and 90% points. Its count includes its share of the bonds, so a formally empty shell has one too.", "Energies are from the Fermi level, and states are counted down to −12 eV, or −17 for Y 4d, Sn 5s, Sn 5p and Se 4p. A shell may have gaps between its marks, so its centre is a mean and needn't be a level. Weight in a distant band can pull a mark far out, and the centre too.", "Densities of states are of both spins, and are converged to about 5%, except beside narrow peaks and in dips. Those at the Fermi level are averaged over about 0.1 eV, so beside a steep edge they take in its tail.", "The rest of the states lies in shells that aren't named, such as most elements' outer s, or in no orbital, as between the atoms. Most metals' empty p shells aren't projected on, so their neighbours' counts and shares take in part of that weight.", "The d shell of Y is wide enough to take in part of the neighbours' states, so its weight in the filled states and at the Fermi level can be too high.", "These states are calculated without spin–orbit coupling, which would split Se 4p and Sn 5p."], "values": {"filled_shells": {"Ag 4d": {"electrons_per_atom": 9.8, "centre_eV": -3.84, "lower_mark_eV": -4.7, "upper_mark_eV": -2.4}, "Y 4d": {"electrons_per_atom": 1.8, "centre_eV": null, "lower_mark_eV": null, "upper_mark_eV": -0.8}, "Sn 5s": {"electrons_per_atom": 1.8, "centre_eV": -5.94, "lower_mark_eV": -9.0, "upper_mark_eV": -0.6}, "Sn 5p": {"electrons_per_atom": 1.7, "centre_eV": null, "lower_mark_eV": null, "upper_mark_eV": -1.7}, "Se 4p": {"electrons_per_atom": 4.6, "centre_eV": -3.16, "lower_mark_eV": -5.8, "upper_mark_eV": -1.1}}, "states_at_the_fermi_level_per_eV_per_atom": 0.31, "mean_states_per_eV_per_atom_in_ranges_from_the_fermi_level": {"−1.5 to 0 eV": 0.4, "−0.3 to 0 eV": 0.35, "0 to 0.3 eV": 0.22, "0 to 1.5 eV": 0.071}, "shares_at_the_fermi_level_percent": {"Se 4p": 55, "Sn 5s": 22, "Ag 4d": 7, "Sn 5p": 5, "Y 4d": 5, "the rest": 5}, "states_at_the_fermi_level_per_eV_per_atom_of_its_element": {"Ag 4d": 0.13, "Y 4d": 0.19, "Sn 5s": 0.27, "Sn 5p": 0.066, "Se 4p": 0.34}}, "structure": {"cell": {"a": 7.054, "b": 12.281, "c": 7.205, "beta": 108.93}, "sites": [["Ag", "4g", 0, 0.3301, 0], ["Y", "2a", 0, 0, 0], ["Sn", "2d", 0, 0.5, 0.5], ["Sn", "4h", 0, 0.1628, 0.5], ["Se", "4i", 0.2481, 0, 0.7544], ["Se", "8j", 0.2465, 0.1642, 0.2379]], "relaxed_in": "r²SCAN+rVV10", "starting_structure": "a calculated one from the Alexandria database"}, "ground_state": {"method": "r²SCAN+rVV10", "program": "our DFT code", "energy_above_hull_meV_per_atom": 60, "magnetic_order": "none"}, "notes_on_the_results": {"notes": ["Part of Y 4d lies far down, among the s bands, which pull its lower mark down to −12.3 eV, and can pull its centre too, which comes out at −4.05 eV, so neither is given as a value.", "Part of Sn 5p lies far down, among the s bands, which pull its lower mark down to −13.4 eV, and can pull its centre too, which comes out at −4.83 eV, so neither is given as a value.", "Within 1.5 eV of the Fermi level the density of states, per eV and atom and averaged over about 0.1 eV, is highest (0.60) at −1.30 eV. Unaveraged, it is under 0.002, as in a gap or a very light band, from about +0.63 to +1.23 eV.", "The remaining notes are on the crystal's structure and ground state.", "The ground state's Fermi level lies about 0.7 eV below a gap of about 0.4 eV, with 1 hole between them for every 12 atoms."]}, "run_times": {"this_property": ["Our DFT code, r²SCAN+rVV10 single point with density of states (12 atoms, 180 k-points, 1,210-point k-mesh for the density of states): 45 s on 16 vCPUs (AMD EPYC)."]}}